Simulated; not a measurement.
{"formula": "MgIn8Sn2", "space_group": "C2/m", "property": "orbital make-up of the electronic states", "method": {"name": "r²SCAN, with Löwdin's projections of the states", "program": "our DFT code", "known_error": "In our tests on 61 crystals, our DFT code and VASP agreed within 0.05 eV on a centre and 1 point on a share nine times in ten, but another choice of orbitals often changes a share by 10 to 60% of itself, and typically moves a centre by 0.1 eV, or by 0.3 for an early metal's d and 0.7 for a metal's p."}, "notes": ["Our DFT code projects the states on free atoms' orbitals, made orthogonal by Löwdin's method, and our own script averages over energy, so counts and shares are approximate.", "A shell's centre is the mean energy of the middle 80% of its filled states, over all its element's atoms, and its marks are the means around their 10% and 90% points. Its count includes its share of the bonds, so a formally empty shell has one too.", "Energies are from the Fermi level, and states are counted down to −17 eV. A shell may have gaps between its marks, so its centre is a mean and needn't be a level. Weight in a distant band can pull a mark far out, and the centre too.", "Densities of states are of both spins, and are converged to about 5%, except beside narrow peaks and in dips. Those at the Fermi level are averaged over about 0.1 eV, so beside a steep edge they take in its tail.", "The rest of the states lies in shells that aren't named, such as most elements' outer s, or in no orbital, as between the atoms. Most metals' empty p shells aren't projected on, so their neighbours' counts and shares take in part of that weight.", "These states are calculated without spin–orbit coupling, which would split In 5p and Sn 5p.", "The remaining notes are on the crystal's structure and ground state.", "r²SCAN puts grey tin, the reference for Sn, about 0.1 eV per atom too far below white tin, the metal (against the real difference in Mehl et al., arXiv:2010.07168). So a metal's formation energy can be about 0.1 eV too high for each Sn atom, as our fit to measured intermetallics also finds, with a wide scatter. That changes its energy above the hull only where elemental Sn is a competing phase."], "structure": {"cell": {"a": 12.187, "b": 9.403, "c": 5.486, "beta": 94.75}, "sites": [["Mg", "2a", 0, 0, 0], ["In", "4i", 0.2515, 0, 0.0946], ["In", "4i", 0.3923, 0, 0.6498], ["In", "8j", 0.0835, 0.2759, 0.8039], ["Sn", "4i", 0.131, 0, 0.5485]], "relaxed_in": "r²SCAN", "starting_structure": "a calculated one from the Alexandria database"}, "values": {"filled_shells": {"In 5s": {"electrons_per_atom": 1.3, "centre_eV": -4.98, "lower_mark_eV": -8.5, "upper_mark_eV": -1.4}, "In 5p": {"electrons_per_atom": 1.9, "centre_eV": -3.18, "lower_mark_eV": -7.8, "upper_mark_eV": -0.5}, "Sn 5s": {"electrons_per_atom": 1.5, "centre_eV": -7.0, "lower_mark_eV": -9.5, "upper_mark_eV": -2.2}, "Sn 5p": {"electrons_per_atom": 2.6, "centre_eV": -2.96, "lower_mark_eV": -6.8, "upper_mark_eV": -0.6}}, "states_at_the_fermi_level_per_eV_per_atom": 0.37, "mean_states_per_eV_per_atom_in_ranges_from_the_fermi_level": {"−1.5 to 0 eV": 0.46, "−0.3 to 0 eV": 0.43, "0 to 0.3 eV": 0.35, "0 to 1.5 eV": 0.43}, "shares_at_the_fermi_level_percent": {"In 5p": 58, "In 5s": 18, "Sn 5p": 17, "Sn 5s": 3, "the rest": 5}, "states_at_the_fermi_level_per_eV_per_atom_of_its_element": {"In 5s": 0.09, "In 5p": 0.29, "Sn 5s": 0.07, "Sn 5p": 0.35}}, "ground_state": {"method": "r²SCAN", "program": "our DFT code", "energy_above_hull_meV_per_atom": 96, "magnetic_order": "none"}, "notes_on_the_results": {"notes": ["Within 1.5 eV of the Fermi level the density of states, per eV and atom and averaged over about 0.1 eV, is highest (0.53) at the lower end of that range. Within 1.5 eV of the Fermi level it is lowest (0.35) at +0.15 eV."]}, "run_times": {"this_property": ["Our DFT code, r²SCAN single point with density of states (11 atoms, 175 k-points, 972-point k-mesh for the density of states): 53 s on 16 vCPUs (Intel Xeon)."]}}